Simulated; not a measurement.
{"formula": "LiAlB14", "space_group": "Imma", "property": "effective masses", "method": {"name": "r²SCAN without spin–orbit coupling or phonons, as the bare bands' conductivity masses, averaged over each edge's carriers at 300 K", "program": "The DFT code and BoltzTraP2 26.3.1", "known_error": "In our tests against HSE06 with spin–orbit coupling, r²SCAN's mean masses were 8% off for the electrons of 12 semiconductors and 13% off for the holes of nine, which were mostly too light."}, "notes": ["A carrier's mass is the harmonic mean over directions.", "The distance to the next band is the least at one k-point, among the states within 0.1 eV of the edge.", "Coordinates of k are in the reciprocal axes of the conventional cell.", "The remaining notes are on the crystal's structure and ground state.", "The gap in r²SCAN is typically 20 to 30% too narrow, by our tests."], "structure": {"cell": {"a": 5.84, "b": 10.319, "c": 8.12}, "sites": [["Li", "4e", 0, 0.25, 0.6493], ["Al", "4c", 0.25, 0.25, 0.25], ["B", "8h", 0, 0.0856, 0.1696], ["B", "8h", 0, 0.1498, 0.3802], ["B", "8h", 0, 0.1665, 0.9678], ["B", "16j", 0.1589, 0.0622, 0.8357], ["B", "16j", 0.2489, 0.0799, 0.0435]], "relaxed_in": "r²SCAN", "starting_structure": "a calculated one from the Materials Project"}, "values": {"electron_mass_mₑ": 0.43, "electron_masses_by_direction_mₑ": {"along a": 0.28, "along b": 0.43, "along c": 0.93}, "electron_density_of_states_mass_mₑ": 0.75, "effective_density_of_conduction_states_at_300_K_per_cm3": 1.6e+19, "conduction_bottom_at": "near k = (0.26, 0, 0)", "distance_to_the_next_conduction_band_eV": 1.58, "hole_mass_mₑ": 0.82, "hole_masses_by_direction_mₑ": {"along b": 0.54, "along c": 1.1, "along a": 1.1}, "hole_density_of_states_mass_mₑ": 0.83, "effective_density_of_valence_states_at_300_K_per_cm3": 1.9e+19, "valence_top_at": "zone-boundary point k = (0, 1, 0)", "distance_to_the_next_valence_band_eV": 0.01}, "ground_state": {"method": "r²SCAN", "program": "dft", "energy_above_hull_meV_per_atom": 0, "magnetic_order": "none"}, "run_times": {"this_property": ["r²SCAN single point with band energies, 6 runs (32 atoms, 45 k-points): from 7 s (bands at 48 k-points) to 22 s (bands at 320 k-points) on 16 vCPUs (AMD EPYC), summing to 80 s.", "r²SCAN single point with band energies (32 atoms, 45 k-points, bands at 1 k-point): 8 s on 4 vCPUs (AMD EPYC).", "BoltzTraP2, band interpolation and Boltzmann transport (32 atoms, 3 bands, 575 irreducible k-points): 27 s on 4 vCPUs (AMD EPYC).", "Together these used 24 vCPU-minutes."]}}